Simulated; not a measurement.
{"formula": "Mn3FeCr8O16", "space_group": "Cm", "property": "electric field gradients and quadrupole couplings", "method": {"name": "r²SCAN+U (U = 1.7 eV on Mn, 2.5 eV on Fe and 1 eV on Cr)", "program": "dft", "known_error": "In our tests on 74 crystals, none a known magnet or with a U, 83 quadrupole couplings lay typically 10% from the measured ones, but small ones can be far off, and in four salts with nearly degenerate d orbitals Fe's Mössbauer splittings were mostly 1.6 to 3 times too large."}, "notes": ["The gradients are for atoms at rest. Vzz is the tensor's principal value of largest size. A coupling is the size of eQVzz/h, for the isotope's tabulated quadrupole moment Q (Stone, IAEA, INDC(NDS)-0833, 2021). A site's number counts its element's sites in the structure's order.", "The gradients are those of the magnetic state, whose order, uneven filling of the orbitals or slight distortion can give a site a gradient or an asymmetry that the structure's symmetry forbids. Where it makes a site's atoms differ, the largest is given. An NQR line leaves out the hyperfine field of that order, which would split it.", "The remaining notes are on the crystal's structure and ground state.", "In our tests on oxides, the gap in r²SCAN with a U missed measured ones by 0.5 eV on average, and was about as often too wide as too narrow.", "r²SCAN+U can choose the wrong magnetic order, or give one to a crystal that really has none.", "With a U, an order of the d orbitals can distort a crystal far more than it really does."], "caution": "Some of these results are doubtful; see the notes after them.", "values": {"sites": {"Mn1": {"Vzz_1e21_V_per_m2": -0.41, "asymmetry": 0.17, "Vzz_axis": "at 53° to its shortest bond (to O)", "isotope": "55Mn", "quadrupole_coupling_size_MHz": 3.27, "highest_NQR_line_MHz": 0.976}, "Mn2": {"Vzz_1e21_V_per_m2": -0.124, "asymmetry": 0.69, "Vzz_axis": "at 54° to its shortest bond (to O)", "isotope": "55Mn", "quadrupole_coupling_size_MHz": 0.99, "highest_NQR_line_MHz": 0.276}, "Mn3": {"Vzz_1e21_V_per_m2": -0.147, "asymmetry": 0.32, "Vzz_axis": "at 50° to its shortest bond (to O)", "isotope": "55Mn", "quadrupole_coupling_size_MHz": 1.17, "highest_NQR_line_MHz": 0.345}, "Fe": {"Vzz_1e21_V_per_m2": 19.9, "asymmetry": 0.0}, "Cr1": {"Vzz_1e21_V_per_m2": -1.99, "asymmetry": 0.0, "isotope": "53Cr", "quadrupole_coupling_size_MHz": 7.21, "highest_NQR_line_MHz": 3.61}, "Cr2": {"Vzz_1e21_V_per_m2": -1.91, "asymmetry": 0.18, "isotope": "53Cr", "quadrupole_coupling_size_MHz": 6.93, "highest_NQR_line_MHz": 3.48}, "Cr3": {"Vzz_1e21_V_per_m2": -2.02, "asymmetry": 0.18, "isotope": "53Cr", "quadrupole_coupling_size_MHz": 7.33, "highest_NQR_line_MHz": 3.68}, "Cr4": {"Vzz_1e21_V_per_m2": -2.09, "asymmetry": 0.01, "isotope": "53Cr", "quadrupole_coupling_size_MHz": 7.58, "highest_NQR_line_MHz": 3.79}, "Cr5": {"Vzz_1e21_V_per_m2": -2.02, "asymmetry": 0.11, "isotope": "53Cr", "quadrupole_coupling_size_MHz": 7.34, "highest_NQR_line_MHz": 3.68}, "Cr6": {"Vzz_1e21_V_per_m2": -2.0, "asymmetry": 0.17, "isotope": "53Cr", "quadrupole_coupling_size_MHz": 7.25, "highest_NQR_line_MHz": 3.64}, "O1": {"Vzz_1e21_V_per_m2": 0.138, "asymmetry": 0.33, "isotope": "17O", "quadrupole_coupling_size_MHz": 0.085, "highest_NQR_line_MHz": 0.025}, "O2": {"Vzz_1e21_V_per_m2": -0.183, "asymmetry": 0.79, "isotope": "17O", "quadrupole_coupling_size_MHz": 0.113, "highest_NQR_line_MHz": 0.031}, "O3": {"Vzz_1e21_V_per_m2": 0.54, "asymmetry": 0.68, "isotope": "17O", "quadrupole_coupling_size_MHz": 0.334, "highest_NQR_line_MHz": 0.093}, "O4": {"Vzz_1e21_V_per_m2": -0.163, "asymmetry": 0.79, "isotope": "17O", "quadrupole_coupling_size_MHz": 0.101, "highest_NQR_line_MHz": 0.028}, "O5": {"Vzz_1e21_V_per_m2": 0.54, "asymmetry": 0.7, "isotope": "17O", "quadrupole_coupling_size_MHz": 0.337, "highest_NQR_line_MHz": 0.094}, "O6": {"Vzz_1e21_V_per_m2": -0.161, "asymmetry": 0.43, "isotope": "17O", "quadrupole_coupling_size_MHz": 0.099, "highest_NQR_line_MHz": 0.029}, "O7": {"Vzz_1e21_V_per_m2": 0.167, "asymmetry": 0.34, "isotope": "17O", "quadrupole_coupling_size_MHz": 0.103, "highest_NQR_line_MHz": 0.03}, "O8": {"Vzz_1e21_V_per_m2": -0.162, "asymmetry": 0.42, "isotope": "17O", "quadrupole_coupling_size_MHz": 0.1, "highest_NQR_line_MHz": 0.029}, "O9": {"Vzz_1e21_V_per_m2": -0.155, "asymmetry": 0.66, "isotope": "17O", "quadrupole_coupling_size_MHz": 0.096, "highest_NQR_line_MHz": 0.027}, "O10": {"Vzz_1e21_V_per_m2": 0.65, "asymmetry": 0.78, "isotope": "17O", "quadrupole_coupling_size_MHz": 0.402, "highest_NQR_line_MHz": 0.11}, "O11": {"Vzz_1e21_V_per_m2": -0.121, "asymmetry": 0.8, "isotope": "17O", "quadrupole_coupling_size_MHz": 0.075, "highest_NQR_line_MHz": 0.021}, "O12": {"Vzz_1e21_V_per_m2": -0.2, "asymmetry": 0.44, "isotope": "17O", "quadrupole_coupling_size_MHz": 0.125, "highest_NQR_line_MHz": 0.036}}}, "structure": {"cell": {"a": 10.354, "b": 5.954, "c": 10.354, "beta": 109.79}, "sites": [["Mn", "2a", 0, 0, 0], ["Mn", "2a", 0.1251, 0, 0.3753], ["Mn", "2a", 0.5012, 0, 0.4999], ["Fe", "2a", 0.6261, 0, 0.8747], ["Cr", "2a", 0.0641, 0, 0.6878], ["Cr", "2a", 0.313, 0, 0.9376], ["Cr", "2a", 0.5621, 0, 0.1872], ["Cr", "2a", 0.8131, 0, 0.4374], ["Cr", "4b", 0.3117, 0.2502, 0.1865], ["Cr", "4b", 0.3146, 0.2502, 0.6883], ["O", "2a", 0.1959, 0, 0.5845], ["O", "2a", 0.2084, 0, 0.0682], ["O", "2a", 0.4195, 0, 0.808], ["O", "2a", 0.4307, 0, 0.291], ["O", "2a", 0.6922, 0, 0.0812], ["O", "2a", 0.7101, 0, 0.5694], ["O", "2a", 0.9161, 0, 0.3052], ["O", "2a", 0.9328, 0, 0.7916], ["O", "4b", 0.1947, 0.2777, 0.3049], ["O", "4b", 0.1959, 0.2253, 0.8056], ["O", "4b", 0.43, 0.2226, 0.0698], ["O", "4b", 0.4314, 0.2777, 0.5699]], "relaxed_in": "r²SCAN+U (U = 1.7 eV on Mn, 2.5 eV on Fe and 1 eV on Cr)", "starting_structure": "a guess, made by putting other elements into another crystal's structure, and relaxing or resizing it with learned potentials"}, "ground_state": {"method": "r²SCAN+U", "program": "dft", "energy_above_hull_meV_per_atom": 0, "magnetic_order": "ferrimagnetic"}, "notes_on_the_results": {"notes": ["By Löwdin's projections, Mn1's d orbitals hold 5.25 electrons, and dxy + dx²−y² − (dxz + dyz)/2 − dz² is 0.00, with z along the axis of Vzz; Mn2's d orbitals hold 5.25 electrons, and dxy + dx²−y² − (dxz + dyz)/2 − dz² is 0.00, with z along the axis of Vzz; Mn3's d orbitals hold 5.25 electrons, and dxy + dx²−y² − (dxz + dyz)/2 − dz² is 0.00, with z along the axis of Vzz. These counts move charge from anions to cations, so they compare only between sites with like neighbours, and to about 0.03 electron. A positive imbalance makes Vzz more positive, but uneven p orbitals, which aren't counted, often outweigh it.", "Where the asymmetry is near 1, Vzz's sign and axis say little.", "The remaining notes are on the crystal's structure and ground state.", "The crystal's structure is within 0.1 Å of space group R3m.", "The crystal's relaxation began in space group R3m with 28 atoms in the primitive cell, and didn't keep that symmetry.", "The electrons with a U may settle in several states, and this is the lowest that a search found in this cell."]}, "run_times": {"this_property": ["r²SCAN+U single point with electric field gradients (28 atoms, 160 k-points, spin-polarised): 2.7 min on 16 vCPUs (AMD EPYC).", "r²SCAN+U single point (28 atoms, 160 k-points, spin-polarised): 2.9 min on 16 vCPUs (AMD EPYC).", "Together these used 89 vCPU-minutes."]}}